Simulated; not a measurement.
{"fragment": "Cl", "formula": "Cl", "covered_by": "Si*, 18 in the cell, or 16.1 a nm²", "face": "CoSi₂(111)", "about": "Part of a network of reactions for the thermal atomic layer deposition of CoSi2 on itself. The slab was cut from the crystal at rev-vdW-DF2's lattice (a = 5.349 Å), and is 10.7 Å thick, with its lowest 50% of atoms held and Si outermost. In rev-vdW-DF2 it had the lowest surface energy of 18 endings of 9 low-index faces that aren't polar, each in its smallest cell, at chemical potentials midway between those of the film's equilibria with its two neighbouring solids. In rev-vdW-DF2's tests of this slab with Cl, CO and an adatom, a finer k-mesh than the energies' moved an energy of adsorption by up to 0.02 eV (1.6%), a wider cell (where the site was the same) by 0.01 eV (1.2%), and more held layers by 0.09 eV (7.5%), where the percentages are of those energies' mean size.", "method": "Plane-wave PAW DFT in our DFT code. rev-vdW-DF2 made the structures and vibrations, from starts that learned potentials proposed, and r²SCAN+rVV10, optB88-vdW and RPBE are single points on those structures. optB88-vdW is close kin to rev-vdW-DF2, so their agreement shows little. RPBE has no dispersion, so it binds large fragments too weakly, to the slab and to each other. A star marks what is adsorbed. Energies are electronic, with no zero-point energy unless they say so. PET-MAD ran with D3 dispersion. The slab is Co36Si72, with its lowest 54 atoms held, in a cell of 1.12 nm² by 27.5 Å, with a dipole correction. Its k-mesh is 2×2 shifted for structures and 3×3 shifted for energies, which are extrapolated from a Gaussian smearing of 0.2 eV. Each energy had a search for lower electronic states. rev-vdW-DF2's also tested for a magnet, and the other methods have spin only where it found one. In a bond or a structure the slab's atoms are marked (s) and the layer's (l), and z is from the slab's highest atom under the layer alone. Atoms count as bonded within 1.22 times the sum of their covalent radii plus 0.1 Å, and hollows of different stacking aren't told apart. Wavenumbers are with the slab held still, so by the reduced mass the stretch of a bond to one of its atoms is too low, by up to about half where that atom is much the lighter. The layer is held still too, so the stretch of a heavy atom's bond to one of its light atoms can be several times too low. The layer serves as the surface. Its atoms stay near their places in the lowest arrangement found in which all touch the slab, and none of the slab's moves by over about 1.8 Å. Each energy is taken against that layer alone. Whatever the equation names is added to the whole layer. Whether such a layer would form, or last at a process's temperature, isn't tested here.", "the_layer_alone_in_rev-vdW-DF2": {"copies_by_their_bonds": {"Si to 1 Si": 9, "Si to 1 Co and 3 Si": 9}, "contacts_of_bonding_length_between_copies": {"Si–Si": 27}}, "known_errors": ["Against 9 binding energies of H, O and small molecules on Ru, Rh and Ir, derived from measurements, the mean absolute error was 0.33 eV (29% of the mean size) in rev-vdW-DF2, 0.49 (43%) in r²SCAN+rVV10, 0.33 (29%) in optB88-vdW and 0.29 (25%) in RPBE. In rev-vdW-DF2, all of them were too strong. RPBE's error is mostly that of NH₃ and two alkanes, which it binds too weakly or not at all. In rev-vdW-DF2, 7 differences between them of over 0.2 eV (0.61 on average) were 25% off, and 100% had the right sign. So rev-vdW-DF2 missed our pass mark (0.2 eV and 25%, with differences under 50% off and 85% right in sign). Trends between faces are barely tested. No measured case had a halogen, a precursor or a large ligand, or was on Mo or a compound.", "That check is of clean faces. Among spectators only two values were checked, water's binding among O on Ru and CO's barrier to burning among O on Rh (with 0.44 of a layer, against the measured 0.5), and the mean absolute error was 0.18 eV (20% of the mean size) in rev-vdW-DF2, 0.33 (37%) in r²SCAN+rVV10, 0.18 (21%) in optB88-vdW and 0.27 (30%) in RPBE. These are too few for a pass.", "A lower arrangement may exist. A fragment that is no step's reactant has seldom had such a start.", "Of 161 random states and tops on covered faces, a search twice as long from another seed found one lower by over 0.1 eV for 29 (18%), by 1.12 eV at most, and only a higher one for 25. It found one for 1 of the 2 that had none.", "In 14 random cases with no spin in the narrower cells, VASP's r²SCAN+rVV10 gave the saddles' heights over their two ends within 0.008 eV of this program's on average (1.0% of their mean size), and 0.04 eV at worst."], "search": "The learned potential PET-MAD relaxed 32 starts. Another learned potential relaxed the lowest again, with more starts. DFT relaxed 1 of the proposed structures.", "reaction": "Cl(g) → Cl*", "its_energy_eV": {"covered": {"rev-vdW-DF2": -3.54, "r²SCAN+rVV10": -3.67, "optB88-vdW": -3.54, "RPBE": -3.16, "range": "0.51 eV, 15% of their mean size (0.13 eV without RPBE)", "signs": "agree"}, "clean": {"rev-vdW-DF2": -3.22, "r²SCAN+rVV10": -3.37, "optB88-vdW": -3.16, "RPBE": -2.75}}, "rise_from_the_clean_face_eV": {"rev-vdW-DF2": -0.32, "r²SCAN+rVV10": -0.3, "optB88-vdW": -0.38, "RPBE": -0.41, "range": "0.11 eV, 31% of their mean size (0.08 eV without RPBE)", "signs": "agree"}, "in_rev-vdW-DF2": {"bonded": "Cl to 1 Si", "bonded_on_the_clean_face": "Cl to 1 Co and 1 Si", "bonds_to_the_slab_Å": {"Cl1–Si(l)": [2.08]}, "bader_charge_e": -0.73, "work_function_eV": {"the_layer_alone": 5.13, "with_it": 5.21}, "structure_Å": "Cl1 0.00 0.00 4.62; Si(l) 0.01 -0.01 2.53"}, "run_times": ["a search for a fragment's layers with the learned potential PET-MAD (134 atoms): 4,875 s on 16 vCPUs (AMD EPYC).", "anneals by molecular dynamics, and relaxations with a learned potential, and not DFT (126 atoms): 145 s on one shared H100.", "relaxations with a learned potential, and not DFT, 2 runs (126 to 127 atoms): 2 to 3 s each on one shared H100.", "rev-vdW-DF2 relaxation of a slab in our DFT code, 4 runs (126 to 127 atoms): 55 to 87 s each on 16 vCPUs (AMD EPYC, Intel Xeon).", "rev-vdW-DF2 single point on a slab in our DFT code, with a search for lower electronic states, 3 runs (126 to 127 atoms): 25 to 472 s each on 16 vCPUs (AMD EPYC, Intel Xeon).", "a search for a fragment's poses with the learned potential PET-MAD (127 atoms): 168 s on 16 vCPUs (Intel Xeon).", "r²SCAN+rVV10 single point on a slab in our DFT code, with a search for lower electronic states, 2 runs (126 to 127 atoms): 147 to 188 s each on 16 vCPUs (AMD EPYC).", "optB88-vdW single point on a slab in our DFT code, with a search for lower electronic states, 2 runs (126 to 127 atoms): 59 to 124 s each on 16 vCPUs (AMD EPYC, Intel Xeon).", "RPBE single point on a slab in our DFT code, with a search for lower electronic states, 2 runs (126 to 127 atoms): 52 to 60 s each on 16 vCPUs (AMD EPYC).", "rev-vdW-DF2 force constants of an adsorbate by finite differences in our DFT code (127 atoms): 172 s on 16 vCPUs (Intel Xeon)."]}